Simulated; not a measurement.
{"material": "Ru(0001) on Ta-ended Ta₂N(10−11) (ε-Fe₂N structure)", "family": "metal films on ceramics with which they would react", "design": {"metal": "Ru(0001)", "substrate": "Ta2N(10-11):Ta"}, "interface": "Ru(0001) on Ta-ended Ta₂N(10−11) (ε-Fe₂N structure)", "metal_structure": "hcp", "model": "A clean film on a clean face, at 0 K. It is strained to a common cell with at least six of its atoms to a layer, and never to a smaller one or a multiple of that, even where the two lattices match, so it usually meets the face at many different sites. The work of adhesion is the work to part them, or twice the metal's surface energy if that is less. The contact angle follows from it by the Young–Dupré equation.", "method": "r²SCAN+rVV10 with PAW at 450 eV, in the DFT code. The learned potential PET-MAD searched for the face's reconstruction and the film's placing, and DFT relaxed the lowest that it found, with the ceramic's lower half held and the film's outer layers rigid. There is no dipole correction. Each material's crystal and surface energy, and an insulator's band edges, were calculated once beforehand, and aren't among this design's timed runs.", "check_against_measurements": {"summary": "This method failed its check. On 45 pairs that would react, changes in the work of adhesion were 1.3 J/m² from those of liquid drops, mostly read at second hand, where 0.45 was allowed and predicting none gives 0.94. Under half of the large changes had the right sign. The drops' works were divided by 0.78, for temperature. A real drop lies on the products of its reaction, while this film lies on the unreacted crystal. The angle was not scored, and the height and any barrier are unchecked.", "properties": {}}, "known_limit": "The work to part is the strained film's, while the metal's surface energy is the unstrained one. The contact angle, the cap on the work of adhesion and any interface energy therefore mix the two, and may be biased where the strain changes the film's area by over 5%, as it does in this cell. The size of that bias wasn't calculated.", "warnings": ["This face's ending names its highest atoms, or an ionic crystal's highest cation, which needn't make up its whole outer plane."], "work_of_adhesion_J_per_m2": 5.22, "work_to_part_J_per_m2": 5.22, "work_to_part_before_sides_relax_J_per_m2": 6.37, "work_to_part_by_PET_MAD_J_per_m2": 4.47, "given_back_as_sides_relax_J_per_m2": {"film": 0.79, "ceramic": 0.36}, "contact_angle_degrees": 52, "metal_surface_energy_J_per_m2": 3.24, "ceramic_surface_energy_mean_of_both_faces_J_per_m2": 3.28, "first_layer_above_highest_ceramic_atom_angstrom": 1.82, "first_layer_to_nearest_ceramic_atom": {"Ru–Ta": {"least_angstrom": 2.42, "mean_angstrom": 2.68, "film_atoms": 12, "film_atoms_near_the_least": 10, "near_means_within_angstrom": 0.35}, "Ru–N": {"least_angstrom": 3.29, "mean_angstrom": 3.76, "film_atoms": 12, "film_atoms_near_the_least": 3, "near_means_within_angstrom": 0.35}}, "in_the_top_angstrom_of_a_cell_of_the_bare_face": "3 Ta", "area_angstrom2": 70.9, "film_principal_strains": [-0.0208, -0.0409], "angle_as_laid_between_film_shortest_in_plane_bond_and_face_shortest_repeat_degrees": 0.0, "k_mesh": [5, 2, 1], "crystals": ["Ta₂N is indexed in P-31m, with a = 5.279 Å, c = 4.921 Å, as DFT relaxed it. It started from the Materials Project's entry mp-1079438, which PET-MAD relaxed first."], "structure_relaxed_by_PET_MAD": {"cell_angstrom": [[1.931, -4.913, 0.0], [12.503, 4.913, 0.0], [0.0, 0.0, 28.502]], "elements": ["Ta", "Ta", "Ta", "Ta", "Ta", "Ta", "N", "N", "Ta", "Ta", "N", "N", "Ta", "Ta", "N", "N", "Ta", "Ta", "Ta", "Ta", "Ta", "Ta", "Ta", "Ta", "N", "N", "Ta", "Ta", "N", "N", "Ta", "Ta", "N", "N", "Ta", "Ta", "Ta", "Ta", "Ta", "Ta", "Ta", "Ta", "N", "N", "Ta", "Ta", "N", "N", "Ta", "Ta", "N", "N", "Ta", "Ta", "Ru", "Ru", "Ru", "Ru", "Ru", "Ru", "Ru", "Ru", "Ru", "Ru", "Ru", "Ru", "Ru", "Ru", "Ru", "Ru", "Ru", "Ru", "Ru", "Ru", "Ru", "Ru", "Ru", "Ru", "Ru", "Ru", "Ru", "Ru", "Ru", "Ru", "Ru", "Ru", "Ru", "Ru", "Ru", "Ru", "Ru", "Ru", "Ru", "Ru", "Ru", "Ru", "Ru", "Ru", "Ru", "Ru", "Ru", "Ru"], "positions_angstrom": [[12.297, 3.409, 14.514], [7.242, -1.923, 14.609], [9.559, 2.732, 14.269], [4.369, -2.1, 14.143], [7.338, 0.93, 13.888], [2.038, -3.692, 13.912], [9.374, 0.863, 13.276], [2.164, 0.914, 13.328], [11.514, 0.759, 13.18], [4.284, 0.732, 13.148], [13.001, 2.294, 12.823], [5.843, 2.167, 12.785], [9.138, -1.079, 12.571], [1.897, -0.975, 12.544], [11.262, -1.203, 12.288], [4.072, -1.188, 12.241], [11.453, 3.547, 11.922], [6.249, -1.362, 11.935], [9.154, 1.753, 11.376], [3.861, -3.134, 11.365], [13.507, 1.51, 10.918], [6.291, 1.484, 10.896], [11.112, -0.345, 10.263], [3.9, -0.342, 10.266], [11.331, 4.453, 9.996], [6.046, -0.46, 9.996], [8.183, -0.565, 9.728], [0.966, -0.565, 9.728], [9.654, 0.958, 9.438], [2.437, 0.958, 9.438], [11.115, 2.492, 9.107], [5.829, -2.422, 9.107], [13.24, 2.412, 8.883], [7.955, -2.501, 8.883], [8.162, 2.275, 8.646], [2.876, -2.638, 8.646], [13.099, 0.456, 8.083], [5.882, 0.456, 8.083], [9.98, 0.173, 7.452], [2.764, 0.173, 7.452], [13.033, 3.26, 6.89], [7.748, -1.654, 6.89], [9.882, -1.759, 6.614], [2.665, -1.759, 6.614], [10.087, 3.144, 6.505], [4.801, -1.769, 6.505], [13.572, -0.297, 6.042], [6.356, -0.297, 6.042], [7.845, 1.229, 5.957], [2.559, -3.684, 5.957], [9.898, 1.328, 5.5], [4.612, -3.585, 5.5], [11.942, 1.009, 5.64], [4.726, 1.009, 5.64], [5.881, -2.696, 16.57], [6.961, -5.04, 15.753], [8.551, -3.093, 16.539], [7.519, -0.537, 16.643], [10.106, -1.044, 16.502], [11.109, -3.57, 16.548], [12.683, -1.513, 16.607], [11.757, 0.892, 15.71], [14.315, 0.494, 16.517], [15.28, -2.057, 16.658], [16.873, 0.12, 16.549], [15.871, 2.618, 16.53], [7.124, -3.71, 18.657], [6.132, -1.224, 18.714], [9.675, -4.07, 18.775], [8.71, -1.616, 18.688], [11.269, -2.045, 18.676], [10.351, 0.411, 18.674], [13.841, -2.482, 18.739], [12.876, 0.018, 18.7], [15.46, -0.436, 18.676], [14.497, 2.01, 18.765], [18.039, -0.809, 18.663], [17.044, 1.626, 18.685], [5.948, -2.731, 20.874], [6.914, -5.188, 20.874], [8.515, -3.141, 20.874], [7.549, -0.684, 20.874], [10.116, -1.094, 20.874], [11.081, -3.55, 20.874], [12.682, -1.503, 20.874], [11.717, 0.954, 20.874], [14.283, 0.544, 20.874], [15.249, -1.912, 20.874], [16.85, 0.135, 20.874], [15.884, 2.591, 20.874], [7.125, -3.686, 23.002], [6.16, -1.23, 23.002], [9.692, -4.096, 23.002], [8.726, -1.639, 23.002], [11.293, -2.049, 23.002], [10.328, 0.408, 23.002], [13.859, -2.458, 23.002], [12.894, -0.002, 23.002], [15.46, -0.411, 23.002], [14.495, 2.046, 23.002], [18.027, -0.82, 23.002], [17.062, 1.636, 23.002]]}, "structure_relaxed_by_DFT": {"cell_angstrom": [[1.931, -4.913, 0.0], [12.503, 4.913, 0.0], [0.0, 0.0, 28.502]], "elements": ["Ta", "Ta", "Ta", "Ta", "Ta", "Ta", "N", "N", "Ta", "Ta", "N", "N", "Ta", "Ta", "N", "N", "Ta", "Ta", "Ta", "Ta", "Ta", "Ta", "Ta", "Ta", "N", "N", "Ta", "Ta", "N", "N", "Ta", "Ta", "N", "N", "Ta", "Ta", "Ta", "Ta", "Ta", "Ta", "Ta", "Ta", "N", "N", "Ta", "Ta", "N", "N", "Ta", "Ta", "N", "N", "Ta", "Ta", "Ru", "Ru", "Ru", "Ru", "Ru", "Ru", "Ru", "Ru", "Ru", "Ru", "Ru", "Ru", "Ru", "Ru", "Ru", "Ru", "Ru", "Ru", "Ru", "Ru", "Ru", "Ru", "Ru", "Ru", "Ru", "Ru", "Ru", "Ru", "Ru", "Ru", "Ru", "Ru", "Ru", "Ru", "Ru", "Ru", "Ru", "Ru", "Ru", "Ru", "Ru", "Ru", "Ru", "Ru", "Ru", "Ru", "Ru", "Ru"], "positions_angstrom": [[12.306, 3.424, 14.496], [7.238, -1.861, 14.568], [9.596, 2.718, 14.233], [4.388, -2.084, 14.121], [7.367, 0.949, 13.913], [2.075, -3.703, 13.878], [9.393, 0.84, 13.253], [2.18, 0.899, 13.306], [11.548, 0.76, 13.18], [4.302, 0.73, 13.147], [12.997, 2.294, 12.813], [5.837, 2.175, 12.782], [9.166, -1.087, 12.506], [1.921, -1.002, 12.496], [11.282, -1.198, 12.262], [4.083, -1.18, 12.212], [11.473, 3.589, 11.911], [6.247, -1.331, 11.912], [9.17, 1.742, 11.372], [3.89, -3.138, 11.358], [13.501, 1.525, 10.904], [6.287, 1.501, 10.889], [11.111, -0.352, 10.242], [3.899, -0.345, 10.24], [11.331, 4.453, 9.996], [6.046, -0.46, 9.996], [8.183, -0.565, 9.728], [0.966, -0.565, 9.728], [9.654, 0.958, 9.438], [2.437, 0.958, 9.438], [11.115, 2.492, 9.107], [5.829, -2.422, 9.107], [13.24, 2.412, 8.883], [7.955, -2.501, 8.883], [8.162, 2.275, 8.646], [2.876, -2.638, 8.646], [13.099, 0.456, 8.083], [5.882, 0.456, 8.083], [9.98, 0.173, 7.452], [2.764, 0.173, 7.452], [13.033, 3.26, 6.89], [7.748, -1.654, 6.89], [9.882, -1.759, 6.614], [2.665, -1.759, 6.614], [10.087, 3.144, 6.505], [4.801, -1.769, 6.505], [13.572, -0.297, 6.042], [6.356, -0.297, 6.042], [7.845, 1.229, 5.957], [2.559, -3.684, 5.957], [9.898, 1.328, 5.5], [4.612, -3.585, 5.5], [11.942, 1.009, 5.64], [4.726, 1.009, 5.64], [5.873, -2.775, 16.493], [6.938, -5.126, 15.82], [8.519, -3.124, 16.478], [7.511, -0.563, 16.614], [10.082, -1.086, 16.416], [11.093, -3.583, 16.5], [12.653, -1.518, 16.561], [11.701, 0.866, 15.68], [14.295, 0.47, 16.449], [15.264, -2.072, 16.605], [16.848, 0.072, 16.507], [15.854, 2.556, 16.481], [7.102, -3.732, 18.639], [6.103, -1.251, 18.666], [9.655, -4.095, 18.729], [8.7, -1.649, 18.66], [11.246, -2.07, 18.642], [10.33, 0.384, 18.629], [13.822, -2.518, 18.69], [12.852, -0.004, 18.676], [15.433, -0.455, 18.634], [14.473, 1.989, 18.735], [18.022, -0.837, 18.628], [17.03, 1.597, 18.632], [5.928, -2.754, 20.802], [6.893, -5.21, 20.802], [8.494, -3.163, 20.802], [7.529, -0.707, 20.802], [10.096, -1.116, 20.802], [11.061, -3.573, 20.802], [12.662, -1.525, 20.802], [11.697, 0.931, 20.802], [14.263, 0.522, 20.802], [15.228, -1.935, 20.802], [16.83, 0.112, 20.802], [15.864, 2.569, 20.802], [7.105, -3.709, 22.93], [6.14, -1.252, 22.93], [9.672, -4.118, 22.93], [8.706, -1.662, 22.93], [11.273, -2.071, 22.93], [10.307, 0.385, 22.93], [13.839, -2.481, 22.93], [12.874, -0.024, 22.93], [15.44, -0.434, 22.93], [14.475, 2.023, 22.93], [18.007, -0.843, 22.93], [17.041, 1.614, 22.93]]}, "notes_on_the_results": {"warnings": ["By PET-MAD's energies of known phases, these two would react, by 0.06 eV an atom. This is their contact before any new phase has grown."]}, "run_times": ["search of a film's placings with PET-MAD (102 atoms): 127 s on 16 vCPUs (AMD EPYC).", "r²SCAN+rVV10 relaxation of a slab, 5 runs (48 to 102 atoms): 55 to 835 s each on 16 vCPUs (AMD EPYC, Intel Xeon)."]}